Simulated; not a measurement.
{"formula": "CdSnAsP", "space_group": "I2_12_12_1", "property": "electric field gradients and quadrupole couplings", "method": {"name": "r²SCAN+rVV10", "program": "dft", "known_error": "In our tests on 74 crystals, 83 quadrupole couplings of various elements lay typically 10% from the measured ones, and within 25% four times in five, though small ones can be far off."}, "notes": ["The gradients are for atoms at rest. Vzz is the tensor's principal value of largest size. A coupling is the size of eQVzz/h, for the isotope's tabulated quadrupole moment Q (Stone, IAEA, INDC(NDS)-0833, 2021).", "Spin–orbit coupling is left out, which can move the gradients at and beside Sn. In our tests it moved some heavy elements' by next to nothing, and Bi's in Bi₂Se₃ by over half."], "caution": "The crystal's structure or ground state is in some doubt; see the notes after the results.", "values": {"sites": {"Cd": {"Vzz_1e21_V_per_m2": -3.52, "asymmetry": 0.1}, "Sn": {"Vzz_1e21_V_per_m2": 1.02, "asymmetry": 0.8}, "As": {"Vzz_1e21_V_per_m2": -15.3, "asymmetry": 0.72, "Vzz_axis": "at 87° to its shortest bond (to Sn)", "isotope": "75As", "quadrupole_coupling_size_MHz": 115, "highest_NQR_line_MHz": 62.3}, "P": {"Vzz_1e21_V_per_m2": -6.12, "asymmetry": 0.74}}}, "structure": {"cell": {"a": 5.97, "b": 6.038, "c": 11.778}, "sites": [["Cd", "4c", 0, 0.25, 0.1158], ["Sn", "4c", 0, 0.25, 0.6238], ["As", "4a", 0.2478, 0, 0.25], ["P", "4b", 0.25, 0.5122, 0]], "relaxed_in": "r²SCAN+rVV10", "starting_structure": "a calculated one, made by putting other elements into a structure from the Materials Project or the Crystallography Open Database and relaxing it with the learned potential PET-OMat"}, "ground_state": {"method": "r²SCAN+rVV10", "program": "dft", "energy_above_hull_meV_per_atom": 4, "magnetic_order": "none"}, "notes_on_the_results": {"notes": ["By Löwdin's projections, As's p orbital along the axis of Vzz holds 1.60 electrons, and the two across it 1.22 each on average. These counts move charge from anions to cations, so they compare only between sites with like neighbours, and to about 0.03 electron. They can explain a change of tens of percent in a gradient, but no smaller one.", "The remaining notes are on the crystal's structure and ground state.", "In r²SCAN+rVV10, a gap as narrow as this crystal's is often half the real one, or less."]}, "run_times": {"this_property": ["r²SCAN+rVV10 single point with electric field gradients (8 atoms, 200 k-points): 36 s on 4 vCPUs (AMD EPYC).", "r²SCAN+rVV10 single point (8 atoms, 200 k-points): 34 s on 4 vCPUs (Intel Xeon).", "Together these used 4.7 vCPU-minutes."]}}